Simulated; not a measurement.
{"material": "amorphous B₀.₅Si₀.₅O₀.₇N₀.₇ on 4H-SiC", "family": "amorphous insulators on GaN and silicon carbide", "design": {"channel": "4H-SiC", "host": "B", "guest": "Si", "share": 0.5, "nitrogen": 0.5}, "what": "one periodic stack of amorphous B₀.₅Si₀.₅O₀.₇N₀.₇ and 4H-SiC(0001), with two interfaces", "formula": "B27C120H24N43O42Si147", "method": "Quenched from the melt with the learned potential PET-MAD, and partly relaxed in r²SCAN with the channel's inner planes held. The barriers use this stack's line-up, HSE06 edges for the channel, and dielectric-dependent PBE0 edges for the vibrating glass. The channel is two mirrored halves, whose backs are capped with hydrogen and face each other across a gap.", "check_against_measurements": {"summary": "Barriers for holes were compared with 18 photoemission values from three groups, mostly of simple oxides on GaN. A change of insulator within one group's values was 0.63 eV off, against 1.03 eV for predicting no change, but among the metal oxides alone it was hardly better than predicting no change. Barriers for electrons failed the same check (1.6 eV off, no better than no change), and oxynitrides, the interface's own dipole and the other properties are unchecked.", "properties": {"barrier for holes": {"bar": "missed, with an error in a change of 0.63 eV, where 0.5 was allowed and predicting no change gives 1.03", "least_change_taken_as_resolved": "0.65 eV"}}, "failed": {"barrier for electrons": "an error in a change of 1.63 eV, against a bar of 0.50 and 1.60 for predicting no change"}}, "known_limit": "Against 12 measured cases on GaN and SiC, ten of this method's conduction edges were within about 0.8 eV, as often high as low. MgO's was about 3 eV too low, and that of an oxide of Al and Ti 1.5 eV too high. So a change in the barrier for electrons between insulators was no better than predicting none.", "caveats": ["By our own rule, a cell is partly crystallised if its cations' strongest Bragg peak is over half a perfect crystal's. Glassy ones have 0.15 to 0.4 of it, and some lie between.", "The hybrid's gaps of these glasses can miss those of real films by about 2 eV either way. Silica's is 9.9 eV against a measured 8.9 (Afanas'ev and Stesmans, 2000), and MgO's barriers on GaN are 2.3 eV for holes and 0.1 for electrons, against a measured 1.2 and 2.8 (Supardan and colleagues, 2019)."], "against_photoemission": "This very pair wasn't compared. In the check's SiO₂ on 4H-SiC, the insulator's conduction edge over the channel's valence edge is 0.13 eV above one group's measured value, and the barrier for holes is 0.88 eV above one group's measured value. Nitrogen moves the valence edge, and this design may miss by another amount.", "quench_ps": 13.8, "partly_crystallised": false, "strongest_bragg_peak_of_the_cations": 0.189, "barriers_ev": {"electrons": 2.287, "holes": 1.289}, "r2scan_gap_at_one_k_point_ev": 1.163, "largest_force_left_ev_angstrom": 0.055, "structure_from_learned_potential": {"lattice_angstrom": [[9.228, 5.328, 0.0], [-9.228, 5.328, 0.0], [0.0, 0.0, 45.848]], "sites_fractional": [["Si", 0.0062, 0.5062, 0.5957], ["Si", 0.1638, 0.8313, 0.5979], ["Si", 0.0039, 0.013, 0.6001], ["Si", 0.1605, 0.3367, 0.5972], ["Si", 0.3443, 0.6837, 0.5976], ["Si", 0.3343, 0.1714, 0.5969], ["Si", 0.4979, 0.5076, 0.5995], ["Si", 0.6735, 0.8555, 0.6], ["Si", 0.4979, 0.0082, 0.5953], ["Si", 0.6642, 0.3366, 0.5965], ["Si", 0.8307, 0.6614, 0.6002], ["Si", 0.8301, 0.1757, 0.5924], ["C", 0.1722, 0.6736, 0.5829], ["C", 0.3278, 0.0014, 0.5836], ["C", 0.1682, 0.1728, 0.5848], ["C", 0.3318, 0.5068, 0.5856], ["C", 0.5068, 0.8454, 0.5828], ["C", 0.499, 0.3414, 0.5839], ["C", 0.6685, 0.6766, 0.5878], ["C", 0.8391, 0.0088, 0.5839], ["C", 0.6617, 0.1723, 0.5814], ["C", 0.8348, 0.5022, 0.5839], ["C", 0.9968, 0.8372, 0.5874], ["C", 0.0, 0.3398, 0.5817], ["Si", 0.1683, 0.6681, 0.5424], ["Si", 0.3319, 0.9995, 0.5425], ["Si", 0.1667, 0.1675, 0.543], ["Si", 0.3331, 0.5012, 0.5434], ["Si", 0.5014, 0.8352, 0.5423], ["Si", 0.4996, 0.3351, 0.5428], ["Si", 0.6671, 0.6688, 0.5442], ["Si", 0.8342, 0.0001, 0.5427], ["Si", 0.6652, 0.1675, 0.5414], ["Si", 0.8334, 0.5003, 0.5427], ["Si", 0.9989, 0.834, 0.544], ["Si", 0.0006, 0.335, 0.5415], ["C", 0.1667, 0.5, 0.5292], ["C", 0.3333, 0.8333, 0.5292], ["C", 0.1667, 1.0, 0.5292], ["C", 0.3333, 0.3333, 0.5292], ["C", 0.5, 0.6667, 0.5292], ["C", 0.5, 0.1667, 0.5292], ["C", 0.6667, 0.5, 0.5292], ["C", 0.8333, 0.8333, 0.5292], ["C", 0.6667, 1.0, 0.5292], ["C", 0.8333, 0.3333, 0.5292], ["C", 0.0, 0.6667, 0.5292], ["C", 0.0, 0.1667, 0.5292], ["Si", 0.1667, 0.5, 0.4879], ["Si", 0.3333, 0.8333, 0.4879], ["Si", 0.1667, 1.0, 0.4879], ["Si", 0.3333, 0.3333, 0.4879], ["Si", 0.5, 0.6667, 0.4879], ["Si", 0.5, 0.1667, 0.4879], ["Si", 0.6667, 0.5, 0.4879], ["Si", 0.8333, 0.8333, 0.4879], ["Si", 0.6667, 1.0, 0.4879], ["Si", 0.8333, 0.3333, 0.4879], ["Si", 0.0, 0.6667, 0.4879], ["Si", 0.0, 0.1667, 0.4879], ["C", 0.1667, 0.6667, 0.4741], ["C", 0.3333, 0.0, 0.4741], ["C", 0.1667, 0.1667, 0.4741], ["C", 0.3333, 0.5, 0.4741], ["C", 0.5, 0.8333, 0.4741], ["C", 0.5, 0.3333, 0.4741], ["C", 0.6667, 0.6667, 0.4741], ["C", 0.8333, 0.0, 0.4741], ["C", 0.6667, 0.1667, 0.4741], ["C", 0.8333, 0.5, 0.4741], ["C", 0.0, 0.8333, 0.4741], ["C", 0.0, 0.3333, 0.4741], ["Si", 0.1667, 0.6667, 0.433], ["Si", 0.3333, 0.0, 0.433], ["Si", 0.1667, 0.1667, 0.433], ["Si", 0.3333, 0.5, 0.433], ["Si", 0.5, 0.8333, 0.433], ["Si", 0.5, 0.3333, 0.433], ["Si", 0.6667, 0.6667, 0.433], ["Si", 0.8333, 0.0, 0.433], ["Si", 0.6667, 0.1667, 0.433], ["Si", 0.8333, 0.5, 0.433], ["Si", 0.0, 0.8333, 0.433], ["Si", 0.0, 0.3333, 0.433], ["C", 1.0, 0.5, 0.4194], ["C", 0.1667, 0.8333, 0.4194], ["C", 0.0, 0.0, 0.4194], ["C", 0.1667, 0.3333, 0.4194], ["C", 0.3333, 0.6667, 0.4194], ["C", 0.3333, 0.1667, 0.4194], ["C", 0.5, 0.5, 0.4194], ["C", 0.6667, 0.8333, 0.4194], ["C", 0.5, 1.0, 0.4194], ["C", 0.6667, 0.3333, 0.4194], ["C", 0.8333, 0.6667, 0.4194], ["C", 0.8333, 0.1667, 0.4194], ["Si", 1.0, 0.5, 0.378], ["Si", 0.1667, 0.8333, 0.378], ["Si", 0.0, 0.0, 0.378], ["Si", 0.1667, 0.3333, 0.378], ["Si", 0.3333, 0.6667, 0.378], ["Si", 0.3333, 0.1667, 0.378], ["Si", 0.5, 0.5, 0.378], ["Si", 0.6667, 0.8333, 0.378], ["Si", 0.5, 1.0, 0.378], ["Si", 0.6667, 0.3333, 0.378], ["Si", 0.8333, 0.6667, 0.378], ["Si", 0.8333, 0.1667, 0.378], ["C", 0.1667, 0.6667, 0.3643], ["C", 0.3333, 0.0, 0.3643], ["C", 0.1667, 0.1667, 0.3643], ["C", 0.3333, 0.5, 0.3643], ["C", 0.5, 0.8333, 0.3643], ["C", 0.5, 0.3333, 0.3643], ["C", 0.6667, 0.6667, 0.3643], ["C", 0.8333, 0.0, 0.3643], ["C", 0.6667, 0.1667, 0.3643], ["C", 0.8333, 0.5, 0.3643], ["C", 0.0, 0.8333, 0.3643], ["C", 0.0, 0.3333, 0.3643], ["H", 0.1667, 0.6667, 0.341], ["H", 0.3333, 0.0, 0.341], ["H", 0.1667, 0.1667, 0.341], ["H", 0.3333, 0.5, 0.341], ["H", 0.5, 0.8333, 0.341], ["H", 0.5, 0.3333, 0.341], ["H", 0.6667, 0.6667, 0.341], ["H", 0.8333, 0.0, 0.341], ["H", 0.6667, 0.1667, 0.341], ["H", 0.8333, 0.5, 0.341], ["H", 0.0, 0.8333, 0.341], ["H", 0.0, 0.3333, 0.341], ["Si", 0.0044, 0.5043, 0.0004], ["Si", 0.1618, 0.8313, 0.0021], ["Si", 0.9996, 0.9908, 0.0009], ["Si", 0.1631, 0.328, 0.9987], ["Si", 0.3301, 0.6685, 0.0011], ["Si", 0.3282, 0.1651, 0.9979], ["Si", 0.501, 0.5105, 0.9963], ["Si", 0.6664, 0.834, 0.0014], ["Si", 0.4981, 0.9979, 0.0001], ["Si", 0.6775, 0.3351, 0.9987], ["Si", 0.8296, 0.6575, 0.9996], ["Si", 0.8271, 0.1634, 0.9992], ["C", 0.1665, 0.6679, 0.0157], ["C", 0.3323, 0.0026, 0.0127], ["C", 0.1655, 0.1644, 0.0134], ["C", 0.3302, 0.4982, 0.0123], ["C", 0.4982, 0.8327, 0.0148], ["C", 0.5013, 0.3363, 0.0083], ["C", 0.6669, 0.6663, 0.0131], ["C", 0.8353, 0.001, 0.0131], ["C", 0.6635, 0.1656, 0.0141], ["C", 0.8357, 0.4988, 0.0147], ["C", 0.9934, 0.825, 0.0151], ["C", 0.9979, 0.3317, 0.0118], ["Si", 0.1664, 0.6668, 0.0558], ["Si", 0.3336, 0.0013, 0.0547], ["Si", 0.1669, 0.1665, 0.0548], ["Si", 0.333, 0.4996, 0.0543], ["Si", 0.4995, 0.8333, 0.0554], ["Si", 0.5, 0.334, 0.0533], ["Si", 0.6666, 0.6663, 0.0546], ["Si", 0.8338, 0.0004, 0.0547], ["Si", 0.6662, 0.1668, 0.0549], ["Si", 0.8341, 0.5, 0.0552], ["Si", 0.9981, 0.8311, 0.0555], ["Si", 0.9995, 0.3329, 0.0543], ["C", 0.1667, 0.5, 0.0685], ["C", 0.3333, 0.8333, 0.0685], ["C", 0.1667, 1.0, 0.0685], ["C", 0.3333, 0.3333, 0.0685], ["C", 0.5, 0.6667, 0.0685], ["C", 0.5, 0.1667, 0.0685], ["C", 0.6667, 0.5, 0.0685], ["C", 0.8333, 0.8333, 0.0685], ["C", 0.6667, 1.0, 0.0685], ["C", 0.8333, 0.3333, 0.0685], ["C", 0.0, 0.6667, 0.0685], ["C", 0.0, 0.1667, 0.0685], ["Si", 0.1667, 0.5, 0.1098], ["Si", 0.3333, 0.8333, 0.1098], ["Si", 0.1667, 1.0, 0.1098], ["Si", 0.3333, 0.3333, 0.1098], ["Si", 0.5, 0.6667, 0.1098], ["Si", 0.5, 0.1667, 0.1098], ["Si", 0.6667, 0.5, 0.1098], ["Si", 0.8333, 0.8333, 0.1098], ["Si", 0.6667, 1.0, 0.1098], ["Si", 0.8333, 0.3333, 0.1098], ["Si", 0.0, 0.6667, 0.1098], ["Si", 0.0, 0.1667, 0.1098], ["C", 0.1667, 0.6667, 0.1236], ["C", 0.3333, 0.0, 0.1236], ["C", 0.1667, 0.1667, 0.1236], ["C", 0.3333, 0.5, 0.1236], ["C", 0.5, 0.8333, 0.1236], ["C", 0.5, 0.3333, 0.1236], ["C", 0.6667, 0.6667, 0.1236], ["C", 0.8333, 0.0, 0.1236], ["C", 0.6667, 0.1667, 0.1236], ["C", 0.8333, 0.5, 0.1236], ["C", 0.0, 0.8333, 0.1236], ["C", 0.0, 0.3333, 0.1236], ["Si", 0.1667, 0.6667, 0.1648], ["Si", 0.3333, 0.0, 0.1648], ["Si", 0.1667, 0.1667, 0.1648], ["Si", 0.3333, 0.5, 0.1648], ["Si", 0.5, 0.8333, 0.1648], ["Si", 0.5, 0.3333, 0.1648], ["Si", 0.6667, 0.6667, 0.1648], ["Si", 0.8333, 0.0, 0.1648], ["Si", 0.6667, 0.1667, 0.1648], ["Si", 0.8333, 0.5, 0.1648], ["Si", 0.0, 0.8333, 0.1648], ["Si", 0.0, 0.3333, 0.1648], ["C", 1.0, 0.5, 0.1784], ["C", 0.1667, 0.8333, 0.1784], ["C", 0.0, 0.0, 0.1784], ["C", 0.1667, 0.3333, 0.1784], ["C", 0.3333, 0.6667, 0.1784], ["C", 0.3333, 0.1667, 0.1784], ["C", 0.5, 0.5, 0.1784], ["C", 0.6667, 0.8333, 0.1784], ["C", 0.5, 1.0, 0.1784], ["C", 0.6667, 0.3333, 0.1784], ["C", 0.8333, 0.6667, 0.1784], ["C", 0.8333, 0.1667, 0.1784], ["Si", 1.0, 0.5, 0.2197], ["Si", 0.1667, 0.8333, 0.2197], ["Si", 0.0, 0.0, 0.2197], ["Si", 0.1667, 0.3333, 0.2197], ["Si", 0.3333, 0.6667, 0.2197], ["Si", 0.3333, 0.1667, 0.2197], ["Si", 0.5, 0.5, 0.2197], ["Si", 0.6667, 0.8333, 0.2197], ["Si", 0.5, 1.0, 0.2197], ["Si", 0.6667, 0.3333, 0.2197], ["Si", 0.8333, 0.6667, 0.2197], ["Si", 0.8333, 0.1667, 0.2197], ["C", 0.1667, 0.6667, 0.2334], ["C", 0.3333, 0.0, 0.2334], ["C", 0.1667, 0.1667, 0.2334], ["C", 0.3333, 0.5, 0.2334], ["C", 0.5, 0.8333, 0.2334], ["C", 0.5, 0.3333, 0.2334], ["C", 0.6667, 0.6667, 0.2334], ["C", 0.8333, 0.0, 0.2334], ["C", 0.6667, 0.1667, 0.2334], ["C", 0.8333, 0.5, 0.2334], ["C", 0.0, 0.8333, 0.2334], ["C", 0.0, 0.3333, 0.2334], ["H", 0.1667, 0.6667, 0.2568], ["H", 0.3333, 0.0, 0.2568], ["H", 0.1667, 0.1667, 0.2568], ["H", 0.3333, 0.5, 0.2568], ["H", 0.5, 0.8333, 0.2568], ["H", 0.5, 0.3333, 0.2568], ["H", 0.6667, 0.6667, 0.2568], ["H", 0.8333, 0.0, 0.2568], ["H", 0.6667, 0.1667, 0.2568], ["H", 0.8333, 0.5, 0.2568], ["H", 0.0, 0.8333, 0.2568], ["H", 0.0, 0.3333, 0.2568], ["Si", 0.7852, 0.6341, 0.9013], ["N", 0.8803, 0.8135, 0.9088], ["O", 0.6081, 0.531, 0.9062], ["N", 0.2207, 0.3603, 0.7443], ["Si", 0.3839, 0.0839, 0.7066], ["Si", 0.7282, 0.4643, 0.6568], ["O", 0.1623, 0.7832, 0.8715], ["N", 0.9717, 0.5516, 0.8202], ["B", 0.8769, 0.7623, 0.7131], ["O", 0.814, 0.6189, 0.9639], ["B", 0.2346, 0.8777, 0.7934], ["O", 0.7489, 0.0522, 0.8161], ["B", 0.5438, 0.8235, 0.8996], ["O", 0.5226, 0.6095, 0.8428], ["O", 0.7721, 0.8471, 0.844], ["O", 0.9022, 0.4012, 0.8773], ["O", 0.0904, 0.5367, 0.7558], ["N", 0.8248, 0.4223, 0.6819], ["O", 0.5615, 0.8981, 0.7077], ["N", 0.7918, 0.1475, 0.9621], ["B", 0.7855, 0.0778, 0.6468], ["Si", 0.4727, 0.5225, 0.9233], ["B", 0.3974, 0.3451, 0.8033], ["B", 0.7615, 0.2507, 0.9472], ["Si", 0.62, 0.0377, 0.7299], ["O", 0.039, 0.4095, 0.7055], ["O", 0.7633, 0.7823, 0.7193], ["N", 0.0918, 0.0806, 0.9194], ["O", 0.2117, 0.9301, 0.9145], ["N", 0.2836, 0.6506, 0.7164], ["N", 0.7322, 0.3549, 0.9619], ["N", 0.152, 0.8134, 0.8192], ["N", 0.494, 0.0091, 0.634], ["N", 0.7123, 0.6399, 0.7627], ["N", 0.516, 0.6582, 0.7392], ["Si", 0.8722, 0.2906, 0.6928], ["N", 0.4611, 0.2504, 0.8089], ["O", 0.176, 0.6893, 0.9167], ["B", 0.5861, 0.2277, 0.8144], ["O", 0.3117, 0.678, 0.9656], ["Si", 0.2678, 0.1155, 0.8223], ["O", 0.9843, 0.7098, 0.7794], ["N", 0.0454, 0.6683, 0.679], ["N", 0.2542, 0.2681, 0.8151], ["O", 0.1582, 0.8043, 0.7316], ["O", 0.7847, 0.6252, 0.8656], ["B", 0.6663, 0.6987, 0.7407], ["N", 0.5461, 0.1023, 0.7967], ["N", 0.4908, 0.8137, 0.8714], ["Si", 0.4144, 0.478, 0.7483], ["O", 0.4939, 0.1894, 0.6815], ["Si", 0.609, 0.9816, 0.7957], ["N", 0.0627, 0.3566, 0.7966], ["O", 0.4924, 0.5135, 0.6352], ["N", 0.8336, 0.5144, 0.9172], ["O", 0.7605, 0.1882, 0.7184], ["N", 0.0463, 0.5266, 0.6331], ["Si", 0.2079, 0.2311, 0.9377], ["O", 0.636, 0.5255, 0.6752], ["O", 0.3289, 0.3628, 0.918], ["Si", 0.2575, 0.2673, 0.7159], ["N", 0.6513, 0.8397, 0.9643], ["B", 0.525, 0.8895, 0.6385], ["O", 0.3486, 0.1602, 0.6325], ["N", 0.2728, 0.026, 0.7882], ["O", 0.273, 0.1264, 0.7224], ["Si", 0.4488, 0.7154, 0.8424], ["N", 0.7654, 0.2458, 0.9156], ["Si", 0.8481, 0.5991, 0.7583], ["B", 0.7423, 0.1131, 0.8992], ["B", 0.5425, 0.565, 0.6634], ["O", 0.9944, 0.8708, 0.6992], ["B", 0.8308, 0.3894, 0.9031], ["N", 0.16, 0.8277, 0.9648], ["N", 0.2906, 0.7911, 0.7773], ["O", 0.6519, 0.9886, 0.7609], ["B", 0.1222, 0.4589, 0.6448], ["Si", 0.4914, 0.161, 0.6467], ["N", 0.237, 0.0279, 0.8521], ["Si", 0.0942, 0.4946, 0.8255], ["Si", 0.4691, 0.7205, 0.7096], ["N", 0.2225, 0.5356, 0.6683], ["N", 0.4859, 0.6495, 0.6773], ["O", 0.4819, 0.0659, 0.7311], ["O", 0.5081, 0.9922, 0.9642], ["Si", 0.0932, 0.2589, 0.8234], ["N", 0.4963, 0.8126, 0.8082], ["O", 0.1644, 0.231, 0.6862], ["Si", 0.1725, 0.6836, 0.9518], ["B", 0.1846, 0.8795, 0.8495], ["B", 0.557, 0.7084, 0.9497], ["O", 0.1403, 0.7934, 0.6335], ["N", 0.5092, 0.5592, 0.9601], ["Si", 0.6964, 0.6683, 0.843], ["B", 0.1767, 0.5309, 0.6975], ["B", 0.6252, 0.5604, 0.7875], ["O", 0.8162, 0.1842, 0.6273], ["N", 0.1249, 0.3314, 0.634], ["B", 0.4221, 0.1145, 0.7906], ["O", 0.8227, 0.6111, 0.6352], ["B", 0.0326, 0.6927, 0.8071], ["B", 0.3463, 0.7372, 0.8013], ["O", 0.2874, 0.1431, 0.959], ["N", 0.4693, 0.4667, 0.7831], ["Si", 0.052, 0.1878, 0.6583], ["N", 0.0592, 0.3558, 0.8492], ["Si", 0.1218, 0.827, 0.6984], ["N", 0.7073, 0.571, 0.8136], ["N", 0.6457, 0.9735, 0.9125], ["B", 0.9288, 0.2947, 0.8671], ["N", 0.6404, 0.3194, 0.634], ["O", 0.4288, 0.3941, 0.7191], ["O", 0.1593, 0.3066, 0.9628], ["N", 0.5057, 0.6996, 0.92], ["N", 0.878, 0.6249, 0.721], ["Si", 0.7946, 0.4716, 0.8114], ["B", 0.9189, 0.5655, 0.6955], ["N", 0.6762, 0.9222, 0.6376], ["Si", 0.1493, 0.963, 0.9453], ["N", 0.8838, 0.1532, 0.6725], ["B", 0.0768, 0.6638, 0.6481], ["B", 0.9721, 0.9509, 0.9124], ["O", 0.277, 0.9463, 0.6859], ["B", 0.186, 0.8051, 0.9009], ["O", 0.0182, 0.9662, 0.9667], ["N", 0.4005, 0.734, 0.634], ["O", 0.7113, 0.3162, 0.8277], ["Si", 0.2155, 0.7044, 0.7457], ["Si", 0.8238, 0.0193, 0.8438], ["Si", 0.649, 0.9856, 0.9496], ["B", 0.3686, 0.6397, 0.6588], ["O", 0.99, 0.0904, 0.8308], ["O", 0.7848, 0.4424, 0.7749], ["O", 0.0125, 0.047, 0.6364], ["N", 0.8286, 0.1369, 0.8721], ["N", 0.2734, 0.6234, 0.8229], ["B", 0.795, 0.4978, 0.9482], ["O", 0.0335, 0.5324, 0.9647], ["Si", 0.1163, 0.4058, 0.7635]]}, "structure_after_r2scan": {"lattice_angstrom": [[9.228, 5.328, 0.0], [-9.228, 5.328, 0.0], [0.0, 0.0, 45.848]], "sites_fractional": [["Si", 0.0073, 0.5034, 0.596], ["Si", 0.1638, 0.8286, 0.5982], ["Si", 0.0043, 0.0093, 0.6002], ["Si", 0.1604, 0.3326, 0.5975], ["Si", 0.3432, 0.6806, 0.598], ["Si", 0.3352, 0.1684, 0.5973], ["Si", 0.498, 0.5039, 0.5997], ["Si", 0.6736, 0.8509, 0.6003], ["Si", 0.4981, 0.0046, 0.5956], ["Si", 0.6644, 0.3339, 0.5967], ["Si", 0.8311, 0.6579, 0.6006], ["Si", 0.8298, 0.1728, 0.5932], ["C", 0.172, 0.6715, 0.5828], ["C", 0.3282, 0.9987, 0.5838], ["C", 0.169, 0.1696, 0.5849], ["C", 0.3319, 0.5039, 0.5858], ["C", 0.5065, 0.8416, 0.5829], ["C", 0.4992, 0.3388, 0.584], ["C", 0.6688, 0.673, 0.5879], ["C", 0.8391, 0.0063, 0.5841], ["C", 0.662, 0.1696, 0.5816], ["C", 0.8354, 0.4996, 0.584], ["C", 0.9967, 0.8343, 0.5876], ["C", 0.9998, 0.3364, 0.582], ["Si", 0.1683, 0.6679, 0.5424], ["Si", 0.3319, 0.999, 0.5427], ["Si", 0.167, 0.1671, 0.5431], ["Si", 0.3329, 0.5007, 0.5436], ["Si", 0.5013, 0.8348, 0.5424], ["Si", 0.4995, 0.3346, 0.5429], ["Si", 0.6673, 0.6683, 0.5443], ["Si", 0.8342, 0.9998, 0.5429], ["Si", 0.6653, 0.1671, 0.5415], ["Si", 0.8335, 0.4997, 0.5428], ["Si", 0.9988, 0.8335, 0.5441], ["Si", 0.0003, 0.3345, 0.5418], ["C", 0.1667, 0.5, 0.5292], ["C", 0.3333, 0.8333, 0.5292], ["C", 0.1667, 1.0, 0.5292], ["C", 0.3333, 0.3333, 0.5292], ["C", 0.5, 0.6667, 0.5292], ["C", 0.5, 0.1667, 0.5292], ["C", 0.6667, 0.5, 0.5292], ["C", 0.8333, 0.8333, 0.5292], ["C", 0.6667, 1.0, 0.5292], ["C", 0.8333, 0.3333, 0.5292], ["C", 0.0, 0.6667, 0.5292], ["C", 0.0, 0.1667, 0.5292], ["Si", 0.1667, 0.5, 0.4879], ["Si", 0.3333, 0.8333, 0.4879], ["Si", 0.1667, 1.0, 0.4879], ["Si", 0.3333, 0.3333, 0.4879], ["Si", 0.5, 0.6667, 0.4879], ["Si", 0.5, 0.1667, 0.4879], ["Si", 0.6667, 0.5, 0.4879], ["Si", 0.8333, 0.8333, 0.4879], ["Si", 0.6667, 1.0, 0.4879], ["Si", 0.8333, 0.3333, 0.4879], ["Si", 0.0, 0.6667, 0.4879], ["Si", 0.0, 0.1667, 0.4879], ["C", 0.1667, 0.6667, 0.4741], ["C", 0.3333, 0.0, 0.4741], ["C", 0.1667, 0.1667, 0.4741], ["C", 0.3333, 0.5, 0.4741], ["C", 0.5, 0.8333, 0.4741], ["C", 0.5, 0.3333, 0.4741], ["C", 0.6667, 0.6667, 0.4741], ["C", 0.8333, 0.0, 0.4741], ["C", 0.6667, 0.1667, 0.4741], ["C", 0.8333, 0.5, 0.4741], ["C", 0.0, 0.8333, 0.4741], ["C", 0.0, 0.3333, 0.4741], ["Si", 0.1667, 0.6667, 0.433], ["Si", 0.3333, 0.0, 0.433], ["Si", 0.1667, 0.1667, 0.433], ["Si", 0.3333, 0.5, 0.433], ["Si", 0.5, 0.8333, 0.433], ["Si", 0.5, 0.3333, 0.433], ["Si", 0.6667, 0.6667, 0.433], ["Si", 0.8333, 0.0, 0.433], ["Si", 0.6667, 0.1667, 0.433], ["Si", 0.8333, 0.5, 0.433], ["Si", 0.0, 0.8333, 0.433], ["Si", 0.0, 0.3333, 0.433], ["C", 1.0, 0.5, 0.4194], ["C", 0.1667, 0.8333, 0.4194], ["C", 0.0, 0.0, 0.4194], ["C", 0.1667, 0.3333, 0.4194], ["C", 0.3333, 0.6667, 0.4194], ["C", 0.3333, 0.1667, 0.4194], ["C", 0.5, 0.5, 0.4194], ["C", 0.6667, 0.8333, 0.4194], ["C", 0.5, 1.0, 0.4194], ["C", 0.6667, 0.3333, 0.4194], ["C", 0.8333, 0.6667, 0.4194], ["C", 0.8333, 0.1667, 0.4194], ["Si", 1.0, 0.5, 0.378], ["Si", 0.1667, 0.8333, 0.378], ["Si", 0.0, 0.0, 0.378], ["Si", 0.1667, 0.3333, 0.378], ["Si", 0.3333, 0.6667, 0.378], ["Si", 0.3333, 0.1667, 0.378], ["Si", 0.5, 0.5, 0.378], ["Si", 0.6667, 0.8333, 0.378], ["Si", 0.5, 1.0, 0.378], ["Si", 0.6667, 0.3333, 0.378], ["Si", 0.8333, 0.6667, 0.378], ["Si", 0.8333, 0.1667, 0.378], ["C", 0.1667, 0.6667, 0.3643], ["C", 0.3333, 0.0, 0.3643], ["C", 0.1667, 0.1667, 0.3643], ["C", 0.3333, 0.5, 0.3643], ["C", 0.5, 0.8333, 0.3643], ["C", 0.5, 0.3333, 0.3643], ["C", 0.6667, 0.6667, 0.3643], ["C", 0.8333, 0.0, 0.3643], ["C", 0.6667, 0.1667, 0.3643], ["C", 0.8333, 0.5, 0.3643], ["C", 0.0, 0.8333, 0.3643], ["C", 0.0, 0.3333, 0.3643], ["H", 0.1667, 0.6667, 0.341], ["H", 0.3333, 0.0, 0.341], ["H", 0.1667, 0.1667, 0.341], ["H", 0.3333, 0.5, 0.341], ["H", 0.5, 0.8333, 0.341], ["H", 0.5, 0.3333, 0.341], ["H", 0.6667, 0.6667, 0.341], ["H", 0.8333, 0.0, 0.341], ["H", 0.6667, 0.1667, 0.341], ["H", 0.8333, 0.5, 0.341], ["H", 0.0, 0.8333, 0.341], ["H", 0.0, 0.3333, 0.341], ["Si", 0.0045, 0.501, 0.0007], ["Si", 0.1618, 0.8283, 0.0022], ["Si", 0.9994, 0.9877, 0.0009], ["Si", 0.1638, 0.3249, 0.9989], ["Si", 0.3302, 0.6655, 0.0014], ["Si", 0.3279, 0.1615, 0.9981], ["Si", 0.5009, 0.5069, 0.9966], ["Si", 0.6657, 0.8303, 0.0015], ["Si", 0.4983, 0.9949, 0.0002], ["Si", 0.6773, 0.3316, 0.9987], ["Si", 0.8295, 0.654, 0.9996], ["Si", 0.827, 0.1599, 0.9995], ["C", 0.1665, 0.6651, 0.0158], ["C", 0.3324, 0.9996, 0.0128], ["C", 0.1654, 0.1615, 0.0136], ["C", 0.3302, 0.4953, 0.0124], ["C", 0.4981, 0.8299, 0.015], ["C", 0.5012, 0.3329, 0.0083], ["C", 0.6671, 0.6634, 0.0133], ["C", 0.8351, 0.9975, 0.0132], ["C", 0.6634, 0.1626, 0.0143], ["C", 0.8358, 0.4958, 0.0148], ["C", 0.9935, 0.8221, 0.0152], ["C", 0.9984, 0.3288, 0.0119], ["Si", 0.1663, 0.6664, 0.0558], ["Si", 0.3336, 0.0008, 0.0546], ["Si", 0.1667, 0.1659, 0.0547], ["Si", 0.3328, 0.4991, 0.0542], ["Si", 0.4993, 0.8328, 0.0553], ["Si", 0.5, 0.3333, 0.0532], ["Si", 0.6668, 0.666, 0.0545], ["Si", 0.8339, 0.9999, 0.0547], ["Si", 0.666, 0.1664, 0.0549], ["Si", 0.8342, 0.4996, 0.0552], ["Si", 0.9979, 0.8304, 0.0554], ["Si", 0.9995, 0.3325, 0.0542], ["C", 0.1667, 0.5, 0.0685], ["C", 0.3333, 0.8333, 0.0685], ["C", 0.1667, 1.0, 0.0685], ["C", 0.3333, 0.3333, 0.0685], ["C", 0.5, 0.6667, 0.0685], ["C", 0.5, 0.1667, 0.0685], ["C", 0.6667, 0.5, 0.0685], ["C", 0.8333, 0.8333, 0.0685], ["C", 0.6667, 1.0, 0.0685], ["C", 0.8333, 0.3333, 0.0685], ["C", 0.0, 0.6667, 0.0685], ["C", 0.0, 0.1667, 0.0685], ["Si", 0.1667, 0.5, 0.1098], ["Si", 0.3333, 0.8333, 0.1098], ["Si", 0.1667, 1.0, 0.1098], ["Si", 0.3333, 0.3333, 0.1098], ["Si", 0.5, 0.6667, 0.1098], ["Si", 0.5, 0.1667, 0.1098], ["Si", 0.6667, 0.5, 0.1098], ["Si", 0.8333, 0.8333, 0.1098], ["Si", 0.6667, 1.0, 0.1098], ["Si", 0.8333, 0.3333, 0.1098], ["Si", 0.0, 0.6667, 0.1098], ["Si", 0.0, 0.1667, 0.1098], ["C", 0.1667, 0.6667, 0.1236], ["C", 0.3333, 0.0, 0.1236], ["C", 0.1667, 0.1667, 0.1236], ["C", 0.3333, 0.5, 0.1236], ["C", 0.5, 0.8333, 0.1236], ["C", 0.5, 0.3333, 0.1236], ["C", 0.6667, 0.6667, 0.1236], ["C", 0.8333, 0.0, 0.1236], ["C", 0.6667, 0.1667, 0.1236], ["C", 0.8333, 0.5, 0.1236], ["C", 0.0, 0.8333, 0.1236], ["C", 0.0, 0.3333, 0.1236], ["Si", 0.1667, 0.6667, 0.1648], ["Si", 0.3333, 0.0, 0.1648], ["Si", 0.1667, 0.1667, 0.1648], ["Si", 0.3333, 0.5, 0.1648], ["Si", 0.5, 0.8333, 0.1648], ["Si", 0.5, 0.3333, 0.1648], ["Si", 0.6667, 0.6667, 0.1648], ["Si", 0.8333, 0.0, 0.1648], ["Si", 0.6667, 0.1667, 0.1648], ["Si", 0.8333, 0.5, 0.1648], ["Si", 0.0, 0.8333, 0.1648], ["Si", 0.0, 0.3333, 0.1648], ["C", 1.0, 0.5, 0.1784], ["C", 0.1667, 0.8333, 0.1784], ["C", 0.0, 0.0, 0.1784], ["C", 0.1667, 0.3333, 0.1784], ["C", 0.3333, 0.6667, 0.1784], ["C", 0.3333, 0.1667, 0.1784], ["C", 0.5, 0.5, 0.1784], ["C", 0.6667, 0.8333, 0.1784], ["C", 0.5, 1.0, 0.1784], ["C", 0.6667, 0.3333, 0.1784], ["C", 0.8333, 0.6667, 0.1784], ["C", 0.8333, 0.1667, 0.1784], ["Si", 1.0, 0.5, 0.2197], ["Si", 0.1667, 0.8333, 0.2197], ["Si", 0.0, 0.0, 0.2197], ["Si", 0.1667, 0.3333, 0.2197], ["Si", 0.3333, 0.6667, 0.2197], ["Si", 0.3333, 0.1667, 0.2197], ["Si", 0.5, 0.5, 0.2197], ["Si", 0.6667, 0.8333, 0.2197], ["Si", 0.5, 1.0, 0.2197], ["Si", 0.6667, 0.3333, 0.2197], ["Si", 0.8333, 0.6667, 0.2197], ["Si", 0.8333, 0.1667, 0.2197], ["C", 0.1667, 0.6667, 0.2334], ["C", 0.3333, 0.0, 0.2334], ["C", 0.1667, 0.1667, 0.2334], ["C", 0.3333, 0.5, 0.2334], ["C", 0.5, 0.8333, 0.2334], ["C", 0.5, 0.3333, 0.2334], ["C", 0.6667, 0.6667, 0.2334], ["C", 0.8333, 0.0, 0.2334], ["C", 0.6667, 0.1667, 0.2334], ["C", 0.8333, 0.5, 0.2334], ["C", 0.0, 0.8333, 0.2334], ["C", 0.0, 0.3333, 0.2334], ["H", 0.1667, 0.6667, 0.2568], ["H", 0.3333, 0.0, 0.2568], ["H", 0.1667, 0.1667, 0.2568], ["H", 0.3333, 0.5, 0.2568], ["H", 0.5, 0.8333, 0.2568], ["H", 0.5, 0.3333, 0.2568], ["H", 0.6667, 0.6667, 0.2568], ["H", 0.8333, 0.0, 0.2568], ["H", 0.6667, 0.1667, 0.2568], ["H", 0.8333, 0.5, 0.2568], ["H", 0.0, 0.8333, 0.2568], ["H", 0.0, 0.3333, 0.2568], ["Si", 0.7907, 0.6271, 0.9017], ["N", 0.8843, 0.8066, 0.9098], ["O", 0.614, 0.5256, 0.9072], ["N", 0.2264, 0.3492, 0.7446], ["Si", 0.3902, 0.0767, 0.7069], ["Si", 0.7314, 0.4587, 0.657], ["O", 0.1607, 0.7714, 0.8714], ["N", 0.9788, 0.5411, 0.8204], ["B", 0.8848, 0.7562, 0.7135], ["O", 0.8139, 0.6123, 0.9642], ["B", 0.2425, 0.8702, 0.7929], ["O", 0.7571, 0.043, 0.8161], ["B", 0.5473, 0.8171, 0.8994], ["O", 0.5293, 0.5998, 0.8433], ["O", 0.778, 0.8377, 0.8445], ["O", 0.912, 0.3943, 0.8781], ["O", 0.098, 0.5272, 0.7563], ["N", 0.8284, 0.4157, 0.682], ["O", 0.5671, 0.8898, 0.7081], ["N", 0.7913, 0.1412, 0.9625], ["B", 0.7882, 0.071, 0.6471], ["Si", 0.4771, 0.5181, 0.9235], ["B", 0.4044, 0.3351, 0.8034], ["B", 0.7626, 0.2445, 0.9472], ["Si", 0.6261, 0.0301, 0.73], ["O", 0.0433, 0.4019, 0.7054], ["O", 0.7724, 0.7772, 0.7203], ["N", 0.0943, 0.0752, 0.9198], ["O", 0.209, 0.9212, 0.9143], ["N", 0.289, 0.6391, 0.7168], ["N", 0.7343, 0.349, 0.9622], ["N", 0.1598, 0.8036, 0.8187], ["N", 0.495, 0.0041, 0.6343], ["N", 0.7183, 0.6299, 0.763], ["N", 0.5225, 0.6492, 0.7394], ["Si", 0.8768, 0.284, 0.6926], ["N", 0.4692, 0.2409, 0.8091], ["O", 0.1786, 0.6835, 0.9168], ["B", 0.5943, 0.2183, 0.8143], ["O", 0.3121, 0.6751, 0.966], ["Si", 0.2781, 0.106, 0.8224], ["O", 0.9911, 0.6985, 0.7793], ["N", 0.0507, 0.6614, 0.6791], ["N", 0.2624, 0.2581, 0.8159], ["O", 0.1649, 0.7939, 0.7317], ["O", 0.789, 0.6158, 0.8661], ["B", 0.6728, 0.6893, 0.741], ["N", 0.5524, 0.091, 0.7975], ["N", 0.4978, 0.808, 0.8711], ["Si", 0.4209, 0.4683, 0.7484], ["O", 0.499, 0.1832, 0.6818], ["Si", 0.6166, 0.9723, 0.7958], ["N", 0.0718, 0.3465, 0.7973], ["O", 0.4923, 0.5053, 0.6354], ["N", 0.8392, 0.508, 0.9177], ["O", 0.7653, 0.1805, 0.7183], ["N", 0.0513, 0.5223, 0.6333], ["Si", 0.2112, 0.2265, 0.9379], ["O", 0.6383, 0.5183, 0.6753], ["O", 0.3332, 0.3576, 0.9182], ["Si", 0.263, 0.259, 0.716], ["N", 0.6511, 0.8349, 0.9645], ["B", 0.5264, 0.8845, 0.6389], ["O", 0.3514, 0.1571, 0.6328], ["N", 0.2811, 0.0176, 0.7879], ["O", 0.2785, 0.1178, 0.7226], ["Si", 0.4566, 0.7066, 0.8424], ["N", 0.7688, 0.2391, 0.9158], ["Si", 0.8543, 0.5901, 0.7583], ["B", 0.7461, 0.1066, 0.8994], ["B", 0.5453, 0.5581, 0.6635], ["O", 0.0038, 0.8653, 0.7], ["B", 0.8368, 0.383, 0.9033], ["N", 0.1608, 0.8237, 0.9649], ["N", 0.2989, 0.7824, 0.7774], ["O", 0.6605, 0.9826, 0.7609], ["B", 0.1257, 0.4534, 0.6451], ["Si", 0.4936, 0.1564, 0.6469], ["N", 0.2485, 0.0177, 0.8522], ["Si", 0.1019, 0.4847, 0.8261], ["Si", 0.4747, 0.712, 0.7099], ["N", 0.228, 0.5291, 0.6683], ["N", 0.49, 0.6426, 0.6771], ["O", 0.4885, 0.0589, 0.7314], ["O", 0.5083, 0.9877, 0.9645], ["Si", 0.1014, 0.2487, 0.8242], ["N", 0.5039, 0.8026, 0.8081], ["O", 0.1686, 0.2212, 0.6862], ["Si", 0.1733, 0.6795, 0.9518], ["B", 0.1907, 0.8688, 0.849], ["B", 0.5584, 0.7039, 0.9497], ["O", 0.1421, 0.7897, 0.6336], ["N", 0.5095, 0.5544, 0.9604], ["Si", 0.7032, 0.6591, 0.8431], ["B", 0.1826, 0.5216, 0.6976], ["B", 0.6313, 0.55, 0.7875], ["O", 0.8145, 0.1781, 0.6281], ["N", 0.1264, 0.3247, 0.6344], ["B", 0.4304, 0.1048, 0.7905], ["O", 0.8248, 0.6071, 0.6354], ["B", 0.0406, 0.6815, 0.8071], ["B", 0.3537, 0.7265, 0.8011], ["O", 0.288, 0.1382, 0.9592], ["N", 0.4755, 0.4563, 0.7832], ["Si", 0.056, 0.1802, 0.6584], ["N", 0.0684, 0.3467, 0.8502], ["Si", 0.1291, 0.8191, 0.6987], ["N", 0.7131, 0.5602, 0.8138], ["N", 0.6469, 0.9676, 0.9125], ["B", 0.9367, 0.2865, 0.8677], ["N", 0.642, 0.3148, 0.6342], ["O", 0.4349, 0.3851, 0.719], ["O", 0.1627, 0.3021, 0.963], ["N", 0.507, 0.6934, 0.92], ["N", 0.8839, 0.6174, 0.721], ["Si", 0.8019, 0.4621, 0.8112], ["B", 0.9246, 0.5587, 0.6956], ["N", 0.677, 0.9167, 0.6378], ["Si", 0.1479, 0.9567, 0.945], ["N", 0.8884, 0.1459, 0.6726], ["B", 0.0815, 0.6592, 0.6482], ["B", 0.9756, 0.9454, 0.9119], ["O", 0.2853, 0.9379, 0.6865], ["B", 0.1855, 0.7968, 0.9007], ["O", 0.0192, 0.9616, 0.967], ["N", 0.403, 0.7301, 0.6346], ["O", 0.719, 0.3069, 0.8278], ["Si", 0.2225, 0.6944, 0.746], ["Si", 0.8296, 0.0102, 0.8443], ["Si", 0.6483, 0.9802, 0.9496], ["B", 0.3725, 0.6332, 0.6588], ["O", 0.9971, 0.0808, 0.8319], ["O", 0.7911, 0.4326, 0.7748], ["O", 0.0148, 0.0398, 0.6365], ["N", 0.8351, 0.1289, 0.8727], ["N", 0.2813, 0.6141, 0.8231], ["B", 0.7975, 0.4916, 0.9485], ["O", 0.0347, 0.5293, 0.9651], ["Si", 0.1186, 0.3921, 0.7637]]}, "definitions": "The barrier for holes is the channel's valence edge less the insulator's, and that for electrons is the insulator's conduction edge less the channel's. By our own rule, the glass's valence edge passes over one filled level for every 20 anions, which in oxides usually puts it 0.2 to 0.7 eV under the highest, and with nitrogen can put it further. Its conduction edge passes over up to as many empty levels that are spread over fewer than ten atoms.", "run_times": ["r²SCAN and HSE06 on the channel's crystal (8 atoms): 8 s on 16 vCPUs (Intel Xeon).", "melt, quench and vibrations of the glass with PET-MAD, 6 runs (134 atoms): 2,692 to 3,942 s each on 4 vCPUs (AMD EPYC).", "r²SCAN relaxation of the glass in the DFT code, 6 runs (134 atoms): 124 to 502 s each on 16 vCPUs (AMD EPYC, Intel Xeon).", "levels of the glass in the DFT code, once with HSE06 and twice with dielectric-dependent PBE0, 6 runs (134 atoms): 276 to 557 s each on 16 vCPUs (AMD EPYC, Intel Xeon).", "melt and quench of the insulator on the channel with PET-MAD, 10 runs (307 atoms): 1,153 to 1,946 s each on 16 vCPUs (AMD EPYC, Intel Xeon).", "r²SCAN relaxation of the stack in the DFT code, 10 runs (403 atoms): 193 to 441 s each on 16 vCPUs (AMD EPYC, Intel Xeon)."]}